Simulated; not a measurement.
{"formula": "Na3WO4Cl", "space_group": "P4/nmm", "property": "the gap in a hybrid made for molecules, with unscreened exchange at long range", "method": {"name": "a long-range corrected hybrid, starting from the crystal as relaxed in r²SCAN", "program": "dft", "settings": {"hybrid": "CAM-B3LYP"}, "run_in": "CAM-B3LYP", "as_run": ["The DFT code calculated the crystal as relaxed in r²SCAN, with no atom moved, in CAM-B3LYP, which has 19% exact exchange at short range and 65% at long range, with parameters fitted to molecules."], "in_general": "CAM-B3LYP (Yanai et al., 2004) and LC-ωPBE (Vydrov and Scuseria, 2006) lack a crystal's screening. Spin–orbit coupling and zero-point motion are left out. Allowing for those, in our tests CAM-B3LYP's gaps were 1 to 3 eV too wide in semiconductors and main-group oxides, and LC-ωPBE's 4 to 5, reaching 5 and 7 with partly filled d shells. CAM-B3LYP was within about 1 eV in alkali halides and alkaline-earth fluorides. The DFT code gives the levels and the moments. Our own scripts find the band edges, taking levels between the k-mesh's points from a like hybrid of shorter range."}, "notes": ["The DFT code calculated the crystal as relaxed in r²SCAN, with no atom moved, in CAM-B3LYP, which has 19% exact exchange at short range and 65% at long range, with parameters fitted to molecules."], "structure": {"origin_choice": 2, "cell": {"a": 7.466, "c": 5.31}, "sites": [["Na", "2c", 0.25, 0.25, 0.3536], ["Na", "4d", 0, 0, 0], ["W", "2b", 0.75, 0.25, 0.5], ["O", "8i", 0.25, 0.5593, 0.298], ["Cl", "2c", 0.25, 0.25, 0.8386]], "relaxed_in": "r²SCAN", "starting_structure": "a measured one from the Crystallography Open Database"}, "values": {"band_gap_by_CAM-B3LYP_in_eV": 9.32}, "notes_on_the_results": {"notes": ["Band gap (CAM-B3LYP): 9.32 eV, indirect, from R to Γ. The least direct gap is 9.36 eV, at Γ. r²SCAN's own gap is 5.29 eV, from Z to Γ, and its least direct gap is 5.32 eV."]}, "run_times": {"this_calculation": ["CAM-B3LYP single point (18 atoms, 16 k-points): 20 s on 16 vCPUs (AMD EPYC).", "The DFT code, double-range-separated hybrid single point with band energies (18 atoms, 16 k-points, bands at 1 k-point): 23 s on 16 vCPUs (AMD EPYC).", "Together these used 11 vCPU-minutes."]}}